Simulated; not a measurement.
{"formula": "Ba6RhP2I3", "space_group": "C2/m", "property": "relaxed structure and formation energy", "method": {"name": "r²SCAN+rVV10", "program": "dft"}, "notes": ["A learned potential took the relaxation's first steps, and DFT finished it. No distortion of lower symmetry was looked for, except any that an order of spins or orbitals brings, so the crystal may be unstable against one.", "The values with spin–orbit coupling rest on a further run, with no atom moved. All the others leave it out.", "The hull is built from a list of measured and predicted phases of these elements, in the same method. Most of those were relaxed by a learned potential and then loosely by DFT, which in a few left the potential's cell as it was.", "In our tests the cohesive energies of 22 transition metals missed by 0.4 eV per atom on average, and a compound carries its elements' errors in proportion.", "A label such as Ba1 counts that element's sites, in the structure's order.", "Our list of phases has no other structure of this formula, so none was compared.", "In our tests on compounds of Rh, Ir, Pd, Pt or Au with oxygen or a halogen, the gap in r²SCAN+rVV10 was typically 30 to 50% narrower than HSE06's, which may itself be too wide."], "structure": {"cell": {"a": 8.065, "b": 13.967, "c": 8.69, "beta": 108.03}, "sites": [["Ba", "4i", 0.2588, 0, 0.802], ["Ba", "8j", 0.2282, 0.1624, 0.1973], ["Rh", "2a", 0, 0, 0], ["P", "4g", 0, 0.3335, 0], ["I", "2d", 0, 0.5, 0.5], ["I", "4h", 0, 0.1688, 0.5]], "relaxed_in": "r²SCAN+rVV10", "before_relaxation": {"source": "a calculated one from the Alexandria database", "space_group": "C2/m", "cell": {"a": 8.145, "b": 14.107, "c": 8.873, "beta": 107.82}, "sites": [["Ba", "4i", 0.2608, 0, 0.8031], ["Ba", "8j", 0.2286, 0.1632, 0.1963], ["Rh", "2a", 0, 0, 0], ["P", "4g", 0, 0.3335, 0], ["I", "2d", 0, 0.5, 0.5], ["I", "4h", 0, 0.1683, 0.5]]}}, "values": {"formation_energy_eV_per_atom": -1.471, "energy_above_hull_meV_per_atom": 0, "cohesive_energy_eV_per_atom": 4.02, "band_gap_eV": 1.75, "gap_is_direct": false, "least_direct_gap_eV": 1.77, "density_g_per_cm3": 4.89, "volume_Å3_per_atom": 38.78, "magnetic_order": "none", "formation_energy_with_spin_orbit_eV_per_atom": -1.463, "band_gap_with_spin_orbit_eV": 1.74, "least_direct_gap_with_spin_orbit_eV": 1.76, "dimensions_of_bonding": 3, "is_polar": false, "nearest_neighbours_Å": {"Ba–Rh": 3.09, "Ba–P": 3.17, "Ba–I": 3.65}, "neighbours": {"Ba1": "1 Rh at 3.09 Å, 2 P at 3.17 Å and 3 I (2 at 3.66 and 1 at 3.72 Å)", "Ba2": "1 Rh at 3.09 Å, 2 P at 3.17 and 3.18 Å and 3 I (2 at 3.65 and 1 at 3.70 Å)", "Rh": "6 Ba at 3.09 Å [octahedron, angles 85 to 95°]", "P": "6 Ba (4 at 3.17 and 2 at 3.18 Å)", "I1": "6 Ba (4 at 3.65 and 2 at 3.72 Å)", "I2": "6 Ba (2 at 3.65, 2 at 3.66 and 2 at 3.70 Å)"}, "lowest_mixture_of_other_formulas": [{"formula": "Ba2PI", "space_group": "R-3m", "share_of_atoms": 0.667, "formation_energy_eV_per_atom": -1.711, "structure_is_by_analogy": true}, {"formula": "Ba3RhI2", "space_group": "C2/m", "share_of_atoms": 0.188, "formation_energy_eV_per_atom": -1.193, "structure_is_from": "Alexandria"}, {"formula": "Ba2Rh2I", "space_group": "R-3m", "share_of_atoms": 0.104, "formation_energy_eV_per_atom": -0.82, "structure_is_by_analogy": true}, {"formula": "Ba3Rh", "space_group": "C2/m", "share_of_atoms": 0.042, "formation_energy_eV_per_atom": -0.191, "structure_is_by_analogy": true}], "energy_above_that_mixture_meV_per_atom": -13}, "notes_on_the_results": {"notes": ["Through its 2 P and 3 I, each Ba shares edges with 8 Ba, and corners with 9 Ba (Ba–P/I–Ba 77 to 180°). That count leaves out Rh.", "The formation energy is relative to bcc Ba, fcc Rh, black P (measured enthalpies usually start from red P or else from white P, which lies higher) and solid I₂.", "No moments survive from a start with parallel spins.", "The band gap is indirect, from a point near k = (0.59, 0.03, 0.02) to the zone-boundary point k = (0, 1, 0.5). The least direct gap lies at the zone-boundary point k = (0, 1, 0.5). Here k is in the reciprocal axes of the conventional cell."], "on_the_method": {"known_error": "On compounds with a large volume per atom in our tests, it missed measured formation enthalpies by 0.06 eV per atom and volumes by 1.7% on average. Its competing phases and elements may have used any of our builds. Put on one zero, their energies agreed within 0.13 meV per atom in nine of ten, but about one magnetic run in fifty ended in another state."}}, "run_times": {"relaxation_and_ground_state": ["The learned potential PET-MAD, first guess at the structure, which DFT may not use (12 atoms): 10 s on 4 vCPUs (Intel Xeon).", "r²SCAN+rVV10 single point, 2 runs (12 atoms): 19 s (16 k-points) and 32 s (3×3×3 k-mesh, spin-polarised) on 4 vCPUs (Intel Xeon).", "r²SCAN+rVV10 relaxation, 2 runs (12 atoms): 8 s (3×3×3 k-mesh, 5 steps) and 13 s (100 k-points, 2 steps) on 16 vCPUs (Intel Xeon).", "r²SCAN+rVV10 single point with band energies, 3 runs (12 atoms, 3×3×3 k-mesh): from 14 s (bands at 17 k-points) to 20 s (bands at 77 k-points) on 16 vCPUs (Intel Xeon), summing to 51 s.", "r²SCAN+rVV10+SOC single point with band energies (12 atoms, 16 k-points, bands at 10 k-points): 15 s on 16 vCPUs (Intel Xeon).", "Together these used 27 vCPU-minutes."]}}